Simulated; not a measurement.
{"formula": "Al4C3", "space_group": "R-3m", "property": "doping limits", "method": {"name": "r²SCAN supercells of the charged native defects, at one k-point, corrected for their size, and set against HSE06's band edges", "program": "VASP 6.6.1, with our DFT code for the band edges and the permittivity, and pydefect 0.10.1 for the correction", "known_error": "Where two crystals' limits differed by 0.75 eV or more, the one with the lower value had reached the higher measured carrier density in 26 of 26 p-type pairs, mostly against three oxides, and 36 of 47 n-type ones, and in wide gaps the limits can be too hopeful by 0.7 eV or more."}, "notes": ["A limit is the Fermi level at which the first of these native defects costs nothing, and says nothing of whether a dopant dissolves or is shallow.", "The remaining notes are on the crystal's structure and ground state.", "The gap in r²SCAN is typically 20 to 30% too narrow, by our tests."], "values": {"host_band_gap_eV": 2.16, "p_type_limit_above_valence_band_eV": 0.0, "n_type_limit_below_conduction_band_eV": -0.32, "growth_for_these_limits": "the best for each doping"}, "structure": {"cell": {"a": 3.337, "c": 24.948}, "sites": [["Al", "6c", 0, 0, 0.1301], ["Al", "6c", 0, 0, 0.2935], ["C", "3a", 0, 0, 0], ["C", "6c", 0, 0, 0.2168]], "relaxed_in": "r²SCAN", "starting_structure": "a measured one from the Crystallography Open Database"}, "ground_state": {"method": "r²SCAN", "program": "our DFT code", "energy_above_hull_meV_per_atom": 0, "magnetic_order": "none"}, "notes_on_the_results": {"notes": ["The limits are from vacancies of Al and C; interstitial Al and C; the antisites C on Al and Al on C. Net charges are in brackets, with any spin. With its electrons paired, each is taken at its usual charges, or, if it has none, at growing charges of both signs, up to one that is too great for it, and beyond 4 only as far as its ions' full charges lead. Unpaired electrons are tried where one of those states has a level for them. A listed state needn't be the defect's stable one anywhere in the gap, and at a high charge may include carriers that the host traps beside it. The supercell has 63 atoms, and its images lie 9.8 Å apart. There, at one k-point, VASP relaxed 50 defect structures with PBEsol, and then, with r²SCAN, each defect's best at each charge that it held. A relaxation stops, often at its first step in the second functional, once it is predicted to gain under 4 meV more in the first or 8 meV in the second, and that gain is counted. One that runs out of steps may have up to 50 meV left. The size correction (after Kumagai and Oba) uses a static permittivity of 15.3 to 17.1 by axis.", "Aligned by the mean electrostatic potential, HSE06's valence-band top lies 0.50 eV below r²SCAN's, and its conduction-band bottom 0.04 eV below r²SCAN's, whose gap is 1.70 eV with the supercell's settings. The chemical potentials are bounded by the crystal's competing phases, calculated in our DFT code with r²SCAN at 0 K. Any lower form of its own formula is ignored.", "p-type limit: 0.00 eV, counted from the valence-band top into the gap, and so inside the band. Only with the Fermi level there would the C vacancy (2+) cost nothing. By HSE06's edges that is too near the edge to tell whether p-type doping is hindered. This is in the growth that favours p-type doping most, with chemical potentials, counted from the elements at 0 K, of −0.39 eV for Al and 0.00 eV for C, in equilibrium with elemental C.", "In that growth, with the Fermi level at the valence-band top, the formation energies, in the order in which the donors would pin it, are 0.00 eV for the C vacancy (2+), 0.37 eV for interstitial Al (3+), 2.18 eV for interstitial C (4+), 1.38 eV for interstitial Al (2+, spin 1/2), 2.55 eV for interstitial C (3+, spin 1/2), 2.34 eV for interstitial C (2+), 1.58 eV for the C vacancy (+, spin 1/2), 3.17 eV for C on Al (2+, spin 1/2), 2.76 eV for interstitial C (+, spin 1/2) and 2.80 eV for C on Al (+). Around the C vacancy (2+), its 5 nearest Al (at first 1.91 to 2.16 Å away) move by up to 0.3 Å outwards.", "n-type limit: −0.32 eV, counted from the conduction-band bottom into the gap, and so inside the band. Only with the Fermi level there would the Al vacancy (3−) cost nothing. This is in the growth that favours n-type doping most, with chemical potentials, counted from the elements at 0 K, of 0.00 eV for Al and −0.51 eV for C, in equilibrium with elemental Al.", "In that growth, with the Fermi level at the conduction-band bottom, the formation energies, in the order in which the acceptors would pin it, are 0.95 eV for the Al vacancy (3−), 2.31 eV for the C vacancy (4−), 2.13 eV for the C vacancy (3−, spin 1/2), 1.44 eV for the Al vacancy (2−, spin 1/2), 2.06 eV for the C vacancy (2−), 3.86 eV for interstitial C (3−, spin 1/2), 2.82 eV for interstitial C (2−), 6.71 eV for interstitial C (4−), 2.25 eV for the C vacancy (−, spin 1/2), 3.12 eV for Al on C (−) and 3.39 eV for interstitial C (−, spin 1/2). For a lower form of interstitial C (4−) there is only a rough estimate from PBEsol, by which it would pin the Fermi level later. Around the Al vacancy (3−), its 4 nearest C (at first 1.91 to 2.17 Å away) move about 0.15 Å outwards.", "The C vacancy (4+) and the C vacancy (3+) are left out, since each doesn't hold that charge here, and takes electrons from the valence band or from distant atoms. A hole or an electron in a wide orbital that is made of a band's own states is taken to move with that band's edge from r²SCAN to HSE06. The formation energies above include that change, which is 0.50 eV for C on Al (2+, spin 1/2) and −0.04 eV for interstitial C (3−, spin 1/2)."]}, "run_times": {"this_property": ["Our DFT code, r²SCAN single point (7 atoms, 121 k-points): 3 s on 4 vCPUs (AMD EPYC).", "Our DFT code, HSE06 single point with band energies (7 atoms, 121 k-points, bands at 3 k-points): 17 s on 16 vCPUs (AMD EPYC).", "Our DFT code, r²SCAN single point with band energies (7 atoms, 432 k-points, bands at 4 k-points): 2 s on 4 vCPUs (AMD EPYC).", "Our DFT code, r²SCAN DFPT Γ-point phonons, permittivity and Born charges with their ground state (7 atoms, 256 k-points, 256-point k-mesh for the field's response in a reduced basis): 94 s on 16 vCPUs (Intel Xeon).", "pydefect, finite-size charge corrections, 71 runs: 2 to 3 s each on 4 vCPUs, summing to 2.6 min.", "Its runs, timed or not, include those on the perfect crystal, and any on an element, but not those behind its hull of competing phases."]}}